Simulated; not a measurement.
{"formula": "LiPrO2", "space_group": "P2_1/c", "property": "point defect", "of": {"defect": "Fe on Li's site"}, "method": {"name": "HSE06 supercell at one k-point, with the atoms held where r²SCAN left them after a search in PBEsol, and corrected for its size", "program": "VASP 6.6.1, with our DFT code for the band gap and the permittivities, and pydefect 0.10.1 for the correction", "known_error": "Twelve levels of V to Ni in five semiconductors, none an oxide or halide, lay 0.2 eV too near the valence band on average and up to 0.75."}, "notes": ["Charges from +3 to −3 were calculated, in a supercell of 64 atoms whose images lie 9.5 Å apart. There, at one mean-value k-point, away from Γ, VASP relaxed 40 defect structures with PBEsol, and then, with r²SCAN, the best at each charge that the defect held. A relaxation stops, often at its first step in the second functional, once it is predicted to gain under 4 meV more in the first or 8 meV in the second, and that gain is counted. One that runs out of steps may have up to 50 meV left. The size correction (after Kumagai and Oba) uses a static permittivity of 15.1 to 19.5 by axis.", "Only the nearest neighbours are listed, so longer bonds may be left out.", "The remaining notes are on the crystal's structure and ground state.", "Pr is calculated as trivalent, with its 4f electrons held in the core, so their moment and levels are left out. Its PAW file is pslibrary's, regenerated with an added f projector that was set by agreement with VASP.", "Pr's filled 4f level can really lie above the anions' bands, and narrow the gap greatly.", "The gap in r²SCAN is usually too narrow, unless a real 4f level lies inside it."], "caution": "Some of these results are doubtful; see the notes after them.", "values": {"host_band_gap_eV": 4.96, "stable_charges": [2, 1, 0, -1], "transition_levels": [{"charges": "+2/+1", "above_valence_band_eV": 1.87, "below_conduction_band_eV": 3.09}, {"charges": "+1/0", "above_valence_band_eV": 3.5, "below_conduction_band_eV": 1.46}, {"charges": "0/-1", "above_valence_band_eV": 4.47, "below_conduction_band_eV": 0.49}]}, "structure": {"cell": {"a": 5.813, "b": 6.146, "c": 5.827, "beta": 102.26}, "sites": [["Li", "4e", 0.1638, 0.1418, 0.1888], ["Pr", "4e", 0.2989, 0.57, 0.1984], ["O", "4e", 0.0733, 0.6305, 0.7961], ["O", "4e", 0.4084, 0.2386, 0.9838]], "relaxed_in": "r²SCAN", "starting_structure": "a calculated one from the Materials Project"}, "ground_state": {"method": "r²SCAN", "program": "our DFT code", "energy_above_hull_meV_per_atom": 0, "magnetic_order_without_4f_moments": "none"}, "notes_on_the_results": {"notes": ["VASP then ran HSE06 on seven of the defect's structures and on the perfect cell, with the atoms held. Those are the states that were stable in r²SCAN or might become so, with any other spin that lay lowest in PBEsol but that neither of the two could hold, and the hybrid hasn't tested any other charge. The valence-band top is the perfect cell's highest level, moved by r²SCAN's step from its k-point to the true top, and the gap of 5.0 eV is HSE06's by our DFT code. The 4f electrons of Pr are held in the core, so any band edge, level or trapping that they would bring is left out.", "As the Fermi level rises through the gap, the defect's charge goes from +2 to +1, then 0, then −1. (+2/+1) lies 1.87 eV above the valence-band top and 3.09 eV below the conduction-band bottom. (+1/0) lies 3.50 eV above the valence-band top and 1.46 eV below the conduction-band bottom. (0/−1) lies 4.47 eV above the valence-band top and 0.49 eV below the conduction-band bottom.", "Counting from the valence-band top, the study from r²SCAN's energies, in the same gap, has (+3/+2) at 0.56 eV; (+2/+1) at 2.17 eV; (+1/0) at 3.31 eV; (0/−1) at 4.26 eV.", "At a charge of +1, with four unpaired electrons and 92% of the atoms' spin on one Fe, it has 3 O at 1.89 to 2.06 Å, where Li had 4 O at 1.90 to 2.13 Å (of which 1 O is now 2.37 Å away), and lies 0.3 Å off the site. At a charge of 0, with three unpaired electrons and 90% of the atoms' spin on one Fe, it has 3 O at 1.86 to 2.25 Å, where Li had 4 O at 1.90 to 2.13 Å (of which 1 O is now 2.36 Å away), and lies 0.4 Å off the site. At a charge of +2, with five unpaired electrons and 84% of the atoms' spin on one Fe, it has 4 O at 1.87 to 2.01 Å, where Li had 4 O at 1.90 to 2.13 Å (of which 1 O is now 2.57 Å away), and lies 0.5 Å off the site. At a charge of −1, with two unpaired electrons and 84% of the atoms' spin on one Fe, it has 2 O at 1.92 to 2.03 Å, where Li had 4 O at 1.90 to 2.13 Å (of which 2 O are now 2.36 to 2.41 Å away), and lies 0.4 Å off the site.", "Where Fe has a partly filled d or f shell, its levels are less sure, since its structures and spins come from semilocal functionals, and a hybrid too can misplace such a shell. A real Pr ion may take a hole itself, and turn tetravalent, so a state or level that has holes on other atoms may not be real.", "HSE06 often makes so wide a gap too narrow, by a few tenths of an eV or, in the widest, by over 2 eV, so levels may lie further from one edge or both than is given, and one just inside the true gap may be missed.", "The remaining notes are on the crystal's structure and ground state.", "Learned potentials relaxed some other structures of this formula and put them higher, and DFT didn't calculate them, so one may still be lower."]}, "run_times": {"this_property": ["Our DFT code, r²SCAN single point (16 atoms, 48 k-points): 10 s on 4 vCPUs (AMD EPYC).", "Our DFT code, HSE06 single point with band energies (16 atoms, 30 k-points, bands at 3 k-points): 73 s on 16 vCPUs (AMD EPYC).", "Our DFT code, r²SCAN single point with band energies (16 atoms, 90 k-points, bands at 4 k-points): 12 s on 4 vCPUs (AMD EPYC).", "Our DFT code, r²SCAN DFPT Γ-point phonons, permittivity and Born charges with their ground state (16 atoms, 48 k-points, 4×4×4 k-mesh for the field's response in a reduced basis, 128-point k-mesh for the sum of the electric susceptibility): 4.5 min on 16 vCPUs (AMD EPYC).", "pydefect, finite-size charge corrections, 48 runs: 1 to 4 s each on 4 vCPUs, summing to 1.8 min.", "Its runs, timed or not, include those on the perfect crystal, and the semilocal search for the defect's structures."]}}